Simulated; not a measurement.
{"step": "CH3CH(CH3)CHC(CH3)CH3* → CH3C(CH3)CHC(CH3)CH3* + H*", "face": "Ru(0001)", "about": "Part of a network of reactions for the thermal atomic layer deposition of Ru on itself. The slab was cut from the crystal at rev-vdW-DF2's lattice (a = 2.711, c = 4.276 Å), and is 6.4 Å thick, with its lowest 50% of atoms held. In rev-vdW-DF2's tests of this slab with Cl, CO and an adatom, a finer k-mesh than the energies' moved an energy of adsorption by up to 0.01 eV (0.5%), a wider cell (where the site was the same) by 0.01 eV (0.6%), and more held layers by 0.07 eV (3.3%), where the percentages are of those energies' mean size.", "method": "Plane-wave PAW DFT in our DFT code. rev-vdW-DF2 made the structures and vibrations, from starts that learned potentials proposed, and r²SCAN+rVV10, optB88-vdW and RPBE are single points on those structures. optB88-vdW is close kin to rev-vdW-DF2, so their agreement shows little, and RPBE has no dispersion, so it binds large fragments too weakly. A star marks what is adsorbed. Each fragment is alone in its cell on a clean face, where a film that grows is crowded and rough. Energies are electronic, with no zero-point energy unless they say so. The slab is Ru64, with its lowest 32 atoms held, in a cell of 1.02 nm² by 25 Å, with a dipole correction. Its k-mesh is 2×2 shifted for structures and 3×3 shifted for energies, which are extrapolated from a Gaussian smearing of 0.2 eV. Each energy had a search for lower electronic states. rev-vdW-DF2's also tested for a magnet, and the other methods have spin only where it found one. Wavenumbers are with the slab held still, so by the reduced mass the stretch of a bond to one of its atoms is too low, by up to about half where that atom is much the lighter. Reactants and products are each at their lowest found, and apart, from runs that aren't among those timed here. Free molecules and solids were relaxed in rev-vdW-DF2 too, in cells and meshes of their own, and each method has one cutoff for them and the slab. Atoms count as bonded within 1.22 times the sum of their covalent radii plus 0.1 Å, and hollows of different stacking aren't told apart.", "search": "The learned potential PET-MAD began 18 scans and 40 guesses with the bonds half made, and refined the lowest, which it also tried at 24 other places. DFT tried 1 of the lowest paths, and a lower one may exist. Moves between sites and conformers are taken to be faster than the step. One calculator jumped between all these structures, which is the likely cause of any warning on its trajectory's energy.", "known_errors": ["Against 15 barriers of small molecules on Ru, Rh, Ir and NiAl, derived from measurements (three are those of functionals that match molecular beams, one of them RPBE), the mean absolute error was 0.41 eV (46% of the mean size) in rev-vdW-DF2, 0.50 (55%) in r²SCAN+rVV10, 0.35 (39%) in optB88-vdW and 0.16 (18%) in RPBE. On average rev-vdW-DF2 put the 7 from the gas 0.56 eV (77%) too low, the 5 splittings on the surface 0.29 eV (31%) too low and the 3 recombinations 0.28 eV (22%) too high. In rev-vdW-DF2, 29 differences between them of over 0.2 eV (0.87 on average) were 58% off, and 86% had the right sign. So rev-vdW-DF2 missed our pass mark (0.2 eV and 25%, with differences under 50% off and 85% right in sign). RPBE met it. Trends between faces are barely tested. No measured case had a halogen, a precursor or a large ligand, or was on Mo or a silicide.", "A random 162 steps were searched again on PET-MAD alone, about three times as hard and from another seed. In rev-vdW-DF2 its top was over 0.1 eV lower (about 14% of a typical barrier) in 24, and that much higher in 11. Only 10 of the lower ones were converged saddles that lead to the products, and those were at most 0.5 eV lower.", "As a test of the program alone, VASP made r²SCAN+rVV10 single points on the same structures for 1099 steps of smaller fragments without spin. Its barriers differed from our DFT code's by a mean 0.004 eV (0.6% of their mean size), and by at most 0.03."], "outcome": "The top is a saddle that was converged on DFT's forces, with a negative curvature along its mode. DFT relaxations from its two sides gave the structures before and after it. Those could stop at 0.05 eV/Å, so either may be a shelf and no true minimum.", "top_above_the_reactants_eV": {"rev-vdW-DF2": 0.19, "r²SCAN+rVV10": 0.2, "optB88-vdW": 0.25, "RPBE": 0.34, "range": "0.15 eV, 61% of their mean size (0.06 eV without RPBE)"}, "top_above_the_free_molecule_eV": {"rev-vdW-DF2": -1.16, "r²SCAN+rVV10": -1.55, "optB88-vdW": -1.03, "RPBE": 0.95, "range": "2.50 eV, 213% of their mean size (0.52 eV without RPBE)", "signs": "differ, but only by RPBE's"}, "reaction_energy_eV": {"rev-vdW-DF2": -0.55, "r²SCAN+rVV10": -0.62, "optB88-vdW": -0.48, "RPBE": -0.31, "range": "0.31 eV, 63% of their mean size (0.14 eV without RPBE)", "signs": "agree"}, "rates": {"about": "By transition-state theory, at kT/h over the highest in free energy of the top and the two sides, with no tunnelling, diffusion or count of equivalent paths. Where two fragments meet, a constant is per site, and is to be multiplied by both coverages. The adsorbate's atoms vibrate harmonically on a rigid slab, with imaginary modes and those under 50 cm⁻¹ raised to that, which understates the entropy of what is loosely bound.", "°C": [200, 300, 400], "forward": {"rev-vdW-DF2_zero_point_change_to_the_top_eV": -0.13, "rev-vdW-DF2_prefactor_over_the_top_at_300_°C_per_s": "6.7e+12", "log10_rate_constant_per_s": {"rev-vdW-DF2": [12.1, 12.3, 12.5], "r²SCAN+rVV10": [12.1, 12.3, 12.4], "optB88-vdW": [11.5, 11.8, 12.0], "RPBE": [10.6, 11.0, 11.4], "range": [1.5, 1.3, 1.1], "range_without_RPBE": [0.6, 0.5, 0.5]}}, "backward": {"rev-vdW-DF2_zero_point_change_to_the_top_eV": 0.02, "rev-vdW-DF2_prefactor_over_the_top_at_300_°C_per_s": "1.3e+13", "log10_rate_constant_per_s": {"rev-vdW-DF2": [5.0, 6.5, 7.5], "r²SCAN+rVV10": [4.2, 5.8, 6.9], "optB88-vdW": [5.2, 6.6, 7.6], "RPBE": [6.1, 7.3, 8.2], "range": [1.9, 1.5, 1.3], "range_without_RPBE": [1.0, 0.8, 0.7]}}, "from_the_gas": {"about": "Of an ideal gas that is trapped at every collision, and then either leaves or takes this step, on 15 sites a nm².", "collisions_per_site_and_s_at_10_Pa": [8100.0, 7400.0, 6800.0], "log10_chance_per_collision": {"rev-vdW-DF2": [0.0, 0.0, 0.0], "r²SCAN+rVV10": [0.0, 0.0, 0.0], "optB88-vdW": [0.0, 0.0, 0.0], "RPBE": [-14.7, -13.1, -12.0], "range": [14.7, 13.1, 12.0], "range_without_RPBE": [0.0, 0.0, 0.0]}}}, "in_rev-vdW-DF2": {"apart": {"CH3CH(CH3)CHC(CH3)CH3*": "C to 1 Ru (×2); H to 1 Ru", "CH3C(CH3)CHC(CH3)CH3*": "C to 1 Ru (×2); C to 2 Ru", "H*": "H to 3 Ru"}, "along_the_path": {"before": {"eV_against_the_top_on_the_structures_mesh": -0.2, "parting_C12–H13_Å": 1.16, "bonded": "C to 1 Ru (×2); H to 1 Ru"}, "top": {"eV_against_the_top_on_the_structures_mesh": 0.0, "parting_C12–H13_Å": 1.44, "bonded": "C to 1 Ru (×2); C to 2 Ru; H to 1 Ru"}, "after": {"eV_against_the_top_on_the_structures_mesh": -0.54, "parting_C12–H13_Å": 2.38, "bonded": "C to 1 Ru (×2); C to 3 Ru; H to 3 Ru"}}, "at_the_top": {"bonds_to_the_slab_Å": {"C5–Ru(s)": [2.17], "C10–Ru(s)": [2.36, 2.51], "C12–Ru(s)": [2.32], "H13–Ru(s)": [1.7]}, "own_bonds_Å": {"C1–C5": 1.52, "C5–C6": 1.52, "C5–C10": 1.47, "C10–C12": 1.49, "C12–C14": 1.53, "C12–C18": 1.53}, "bader_charge_e": -0.28, "bader_charges_e": {"C1": 0.01, "C5": -0.08, "C6": 0.02, "C10": -0.17, "C12": -0.05, "C14": 0.01, "C18": 0.03}, "work_function_eV": {"clean": 5.3, "with_it": 4.11}, "d_band_centre_of_the_bonded_atoms_when_clean_eV": -1.46, "largest_move_of_a_slab_atom_Å": 0.13, "wavenumbers_cm-1": "678i 47 64 90 122 175 201 232 247 250 259 280 295 304 364 401 424 446 526 588 633 727 818 909 917 922 961 990 1013 1029 1032 1063 1086 1163 1212 1242 1293 1330 1341 1351 1364 1382 1397 1404 1413 1419 1427 1439 1453 1775 2609 2791 2837 2869 2875 2931 2935 2940 2950 2959 2995 2999 3038", "structure_Å": "C1 0.00 0.00 2.80; H2 0.84 0.71 2.71; H3 -0.26 -0.09 3.87; H4 -0.89 0.46 2.31; C5 0.36 -1.36 2.21; C6 1.62 -1.89 2.88; H7 1.99 -2.84 2.45; H8 2.43 -1.15 2.75; H9 1.48 -2.03 3.97; C10 -0.81 -2.23 1.98; H11 -1.76 -1.61 2.03; C12 -1.10 -3.61 2.43; H13 -1.19 -4.68 1.47; C14 -2.52 -3.75 2.99; H15 -2.56 -3.28 4.00; H16 -3.27 -3.23 2.36; H17 -2.82 -4.80 3.08; C18 -0.11 -4.36 3.32; H19 0.00 -3.84 4.29; H20 -0.50 -5.37 3.52; H21 0.88 -4.48 2.86; Ru(s) 0.51 -1.32 0.05; Ru(s) -0.89 -3.69 0.12"}}, "notes": ["In RPBE the reactant lies above the free molecule at this structure, so that method's rates here mean little.", "No barrier was sought between the gas and its adsorbed state."], "run_times": ["a search for a fragment's poses with the learned potential PET-MAD (85 atoms): 229 s on 16 vCPUs (AMD EPYC).", "a search for a step's saddles with the learned potential PET-MAD (85 atoms): 589 s on 16 vCPUs (AMD EPYC).", "rev-vdW-DF2 search for a saddle and its ends in our DFT code, with the learned potential PET-MAD choosing the steps (85 atoms): 329 s on 16 vCPUs (AMD EPYC).", "rev-vdW-DF2 relaxation of a slab in our DFT code (64 atoms): 29 s on 16 vCPUs (AMD EPYC).", "rev-vdW-DF2 single point on a slab in our DFT code, with a search for lower electronic states, 3 runs (64 to 85 atoms): 18 to 319 s each on 16 vCPUs (AMD EPYC).", "r²SCAN+rVV10 single point on a slab in our DFT code, with a search for lower electronic states, 2 runs (64 to 85 atoms): 115 to 136 s each on 16 vCPUs (AMD EPYC).", "optB88-vdW single point on a slab in our DFT code, with a search for lower electronic states, 2 runs (64 to 85 atoms): 35 to 44 s each on 16 vCPUs (AMD EPYC).", "RPBE single point on a slab in our DFT code, with a search for lower electronic states, 2 runs (64 to 85 atoms): 31 to 55 s each on 16 vCPUs (AMD EPYC).", "rev-vdW-DF2 force constants of an adsorbate by finite differences in our DFT code, 4 runs (85 atoms): 333 to 452 s each on 16 vCPUs (AMD EPYC)."]}